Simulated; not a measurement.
{"formula": "CaHfO3", "space_group": "R-3", "property": "pair of antisites", "of": {"defect": "Ca and Hf on each other's sites", "charge": 0}, "method": {"name": "r²SCAN supercell, relaxed in a fixed cell", "program": "dft", "known_error": "It wasn't checked against measurement; in our tests larger cells changed it by up to 0.52 eV, and may change it by more where the two atoms aren't neighbours or leave their sites."}, "notes": ["Two nearby atoms of unlike elements, from among Ca and Hf, were exchanged in a supercell of 80 atoms that repeats every 11.1 Å, and all atoms were relaxed in the fixed cell.", "Only the neutral defect was calculated, though in a crystal with a gap a charged one may cost less.", "The values leave out spin–orbit coupling.", "The remaining notes are on the crystal's structure and ground state.", "The gap in r²SCAN is typically 20 to 30% too narrow, by our tests."], "caution": "The crystal's structure or ground state is in some doubt; see the notes after the results.", "structure": {"cell": {"a": 5.541, "c": 15.222}, "sites": [["Ca", "6c", 0, 0, 0.1382], ["Hf", "6c", 0, 0, 0.3495], ["O", "18f", 0.0204, 0.3912, 0.9235]], "relaxed_in": "r²SCAN", "starting_structure": "a calculated one from the Open Quantum Materials Database"}, "values": {"energy_to_exchange_two_nearby_atoms_eV": 1.76}, "ground_state": {"method": "r²SCAN", "program": "dft", "energy_above_hull_meV_per_atom": 31, "magnetic_order": "none"}, "notes_on_the_results": {"notes": ["The pair is Ca–Hf (3.22 Å), whose exchange takes 1.76 eV.", "The mean distance to the atoms that were nearest to each site goes from 2.38 to 2.13 Å with Hf on Ca's site (6 O) and from 2.10 to 2.32 Å with Ca on Hf's site (6 O, which end at 2.20 to 2.45 Å). The distances that shorten by 0.4 Å or more, to under 3.6 Å, are 3 O–O from 3.66 to 3.21 Å.", "The crystal's gap in r²SCAN is 5.66 eV, and the swap leaves no level deep in it, and no free electrons or holes. Its empty levels lie down to about 0.2 eV under the conduction band, and its filled levels lie up to about 0.2 eV above the valence band.", "A learned potential (PET-OMat) gave DFT its first guess, and found no other low minimum by pushing the atoms around this pair, leaving aside any in which it goes back.", "The remaining notes are on the crystal's structure and ground state.", "The crystal lies 31 meV per atom above another structure of this formula, one from the Materials Project in space group Pnma."]}, "run_times": {"this_property": ["The learned potential PET-OMat, relaxations of a supercell with an antisite pair (80 atoms, 1 defect position): 50 s on 16 vCPUs (AMD EPYC).", "r²SCAN relaxation in a fixed cell, 2 runs (80 atoms, 9 k-points, 5 steps): 48 to 52 s each on 16 vCPUs (Intel Xeon).", "r²SCAN single point, 3 runs (80 atoms): from 29 s (16 k-points) to 67 s (9 k-points, spin-polarised) on 16 vCPUs (Intel Xeon), summing to 2.2 min.", "r²SCAN single point, 2 runs (10 atoms): 8 s (72 k-points) and 10 s (128 k-points) on 4 vCPUs (Intel Xeon).", "Together these used 76 vCPU-minutes.", "Its runs, timed or not, include those on the perfect crystal."]}}